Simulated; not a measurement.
{"material": "amorphous SiO₂/largely crystalline HfO₂ with an oxide layer of 50% Al and 50% Ba", "family": "dipole layers between amorphous silica and largely crystalline hafnia", "design": {"dopant": "Ba", "codopant": "Al", "share": 50}, "added_cations_1e14_per_cm2": {"Al": 3.63, "Ba": 3.63}, "method": "Learned potentials made this structure. NEP89 quenched the two films, and PET-MAD relaxed them, and then, with every mass set to 25 u, melted the middle of the stack at 5000 K, held it at 3200 K for 4.5 ps, cooled it to 1400 K in 9 ps and then to 100 K, and relaxed it. r²SCAN at 500 eV (PAW, Γ point, dipole correction) then relaxed it for up to 12 steps, towards 0.12 eV/Å. Atoms tagged 0 stayed where the potentials put them, and those tagged 2 moved as one body. The undoped stacks' and crystalline oxides' values were calculated beforehand in the DFT code, with the same PAW files. A threshold shift is the vacuum step of a blank, which is the same stack with a layer of HfO₂, less this stack's.", "check_against_measurements": "This method missed its check: for six elements, differences between mean shifts were 0.32 V off, where 0.25 was allowed and predicting no change gives 0.44. That supports a large change's direction, and not its size. The other quantities are unchecked. Measured with Al alone, in other stacks: +40 mV for each 10¹⁴/cm² (Suarez-Segovia et al., IEEE Electron Device Letters), and +0.12 V for 0.56 nm of its oxide (Zheng et al., IEEE Transactions on Electron Devices, 2022). No measured shift was compared for Ba.", "limits": "There is no silicon channel, gate metal or fixed charge, and the layer was put at the interface by hand. The potentials have no explicit long-range electrostatics. PET-MAD's energies favour large dipoles more than r²SCAN's do, so it probably exaggerates differences between layers. The slab's free faces can set its gap. The melt's height is fixed by an assumed volume for each oxide, which the added thickness mostly repeats.", "note": "This is one small glass. Its step scatters from glass to glass by 0.6 to 1.2 V, depending on the layer, so only the mean of many is a prediction. A state's shares are as the DFT code divides it among the atoms, and another division would give other shares.", "zero_of_the_shifts": "The blank only adds HfO₂ to HfO₂, which should shift nothing, yet its vacuum step lies 0.26 ± 0.05 V from that of the stack with no layer, for an unknown cause. So the zero of these shifts is unsure by about that much, and those from the blank were mostly more negative than the measured ones.", "threshold_shift_of_all_cells_V": {"mean": -0.695, "standard_error": 0.081, "cells": 128, "mean_from_the_stack_with_no_layer": -0.43}, "r2SCAN": {"vacuum_step_hafnia_less_silica_eV": 0.17, "slab_gap_eV": 4.04, "highest_filled_state_shares": {"O": 0.95, "Si": 0.0, "Hf": 0.05, "Ba": 0.0, "Al": 0.0}, "lowest_empty_state_shares": {"O": 0.68, "Si": 0.18, "Hf": 0.05, "Ba": 0.07, "Al": 0.02}, "threshold_shift_V": -1.81, "largest_force_left_eV_per_angstrom": 0.098, "dopants": {"Al": {"effective_coordination_number": 3.97, "oxygen_bond_angstrom": 1.77, "share_of_its_oxygens_on_Si": 0.33, "share_of_its_oxygens_on_Hf": 0.67}, "Ba": {"effective_coordination_number": 5.56, "oxygen_bond_angstrom": 2.698, "share_of_its_oxygens_on_Si": 0.45, "share_of_its_oxygens_on_Hf": 0.5}}, "Si_O_Si_bridges": 43, "oxygens_on_one_Si": 10, "O_O_bonds": 0}, "HSE06_on_that_structure": {"vacuum_step_hafnia_less_silica_eV": 0.093, "slab_gap_eV": 5.064}, "structure_from_the_learned_potentials": {"cell_angstrom": [10.5, 10.5, 29.0], "elements": "O O Si O Si O Si O O O O Si O Si O O Si O O O O O O Si O O O O Si O O O Si Si Si O O Si O O Si O Si O O Si Si O O Si O Si Si O Si Si O O O O O O O O O O O Si O O Si Si O O Hf Hf O O O Hf Hf O O O O Hf Hf O Hf O Hf Hf O O O O O O O Hf Hf O O O O O O O O O Hf Hf O O O Hf Hf O O Hf O Hf O O O O Hf O Hf Hf O Hf Hf O O O O O Hf O Hf O O O O O Ba O Ba O O Al Al Al Ba O O Al O O Ba O", "tags": "000011001110110101010000001100001000010110110011101011110100011001001010111221221112122122212111212211112111122112121222212221112221122212121221111111111111111111", "positions_angstrom": [[2.664, 7.051, 7.583], [5.564, 3.476, 8.054], [6.219, 0.589, 7.084], [2.446, 10.055, 8.994], [4.255, 4.505, 12.06], [5.829, 0.544, 10.547], [6.163, 3.412, 6.553], [1.375, 8.033, 5.55], [0.254, 10.375, 9.976], [6.678, 6.572, 10.066], [4.476, 8.705, 14.877], [8.824, 4.387, 7.372], [4.983, 3.854, 13.375], [4.502, 10.254, 14.471], [7.292, 1.156, 8.196], [9.653, 3.496, 12.1], [5.41, 6.345, 6.06], [4.039, 7.152, 9.89], [6.736, 7.254, 5.751], [3.089, 0.411, 14.772], [0.376, 8.959, 7.801], [8.032, 5.595, 8.051], [9.531, 3.603, 8.612], [0.558, 3.048, 8.634], [3.46, 4.846, 8.632], [6.916, 9.828, 6.349], [5.796, 0.539, 15.096], [4.618, 10.449, 12.806], [0.179, 8.973, 6.203], [4.008, 6.889, 5.366], [3.392, 2.081, 8.654], [5.607, 4.732, 5.736], [0.38, 2.494, 11.763], [7.649, 8.38, 6.542], [3.836, 6.4, 8.51], [9.908, 4.815, 6.231], [5.872, 1.86, 6.087], [9.574, 10.308, 11.054], [5.21, 6.528, 7.659], [1.146, 8.001, 10.197], [8.049, 3.154, 12.243], [7.77, 8.082, 8.152], [5.357, 7.043, 10.842], [9.255, 6.945, 9.979], [9.162, 8.438, 5.904], [3.307, 0.58, 8.032], [7.923, 6.799, 9.095], [8.225, 10.469, 10.253], [7.448, 4.509, 12.849], [0.934, 4.253, 6.125], [0.183, 6.437, 12.144], [4.21, 3.451, 8.918], [7.203, 1.168, 9.88], [7.163, 9.998, 12.764], [1.078, 9.268, 9.175], [5.86, 10.016, 11.831], [0.987, 2.714, 5.504], [4.39, 3.653, 10.618], [1.383, 4.032, 7.655], [1.86, 5.415, 5.492], [4.829, 0.07, 7.78], [0.904, 2.802, 10.212], [7.561, 2.514, 10.757], [2.594, 0.757, 6.577], [7.766, 3.491, 6.572], [7.855, 2.026, 13.418], [0.278, 0.039, 5.696], [2.464, 6.873, 5.963], [5.55, 8.518, 11.386], [0.528, 1.597, 7.885], [10.315, 7.494, 11.04], [1.073, 1.298, 6.356], [1.529, 2.33, 12.837], [5.052, 3.357, 19.922], [9.149, 5.301, 19.462], [2.526, 8.678, 23.213], [1.056, 8.681, 21.82], [2.534, 4.526, 18.849], [9.027, 8.689, 21.613], [2.528, 1.676, 23.213], [8.832, 8.467, 19.507], [10.148, 10.448, 19.958], [4.82, 10.34, 17.774], [1.381, 10.43, 23.634], [9.752, 8.863, 11.803], [2.528, 5.174, 23.211], [10.444, 3.428, 22.098], [4.73, 2.551, 17.483], [7.781, 5.18, 23.197], [3.826, 6.927, 23.583], [5.19, 6.929, 22.108], [6.73, 10.279, 17.126], [3.824, 10.427, 23.588], [10.291, 3.36, 19.959], [6.821, 8.279, 16.919], [1.856, 7.904, 13.947], [9.027, 1.679, 21.615], [10.232, 1.55, 17.916], [1.059, 5.177, 21.814], [5.188, 10.428, 22.11], [4.266, 5.151, 19.426], [2.27, 1.476, 18.738], [4.981, 10.441, 20.094], [7.882, 6.768, 19.067], [3.773, 8.682, 21.627], [2.314, 9.169, 19.175], [10.466, 5.388, 14.882], [5.556, 5.363, 17.821], [7.462, 1.681, 17.61], [6.303, 8.68, 21.814], [5.192, 3.428, 22.107], [4.214, 1.543, 19.151], [1.285, 3.436, 16.472], [6.305, 1.677, 21.821], [2.245, 6.098, 15.802], [10.446, 6.929, 22.096], [4.176, 8.78, 19.206], [9.078, 6.932, 23.566], [6.635, 10.426, 23.632], [7.78, 8.68, 23.199], [9.031, 5.181, 21.612], [1.423, 6.022, 13.608], [1.38, 3.429, 23.634], [9.076, 10.431, 23.576], [3.777, 1.675, 21.627], [1.512, 9.351, 16.499], [0.88, 10.142, 18.246], [4.14, 7.616, 17.379], [7.782, 1.678, 23.203], [10.442, 10.431, 22.1], [3.825, 3.424, 23.583], [6.466, 3.504, 17.543], [8.762, 1.551, 19.306], [6.305, 5.18, 21.813], [6.636, 3.432, 23.628], [1.383, 6.926, 23.629], [4.825, 6.999, 19.983], [9.075, 3.43, 23.568], [2.81, 8.083, 15.819], [3.777, 5.175, 21.627], [1.134, 3.162, 18.475], [1.059, 1.68, 21.818], [6.637, 6.93, 23.627], [7.698, 10.188, 19.024], [8.245, 10.465, 15.509], [6.955, 3.715, 15.658], [3.361, 2.849, 15.094], [7.905, 3.649, 19.043], [9.078, 7.977, 15.572], [10.339, 5.061, 17.81], [2.761, 4.902, 12.622], [0.868, 5.158, 16.381], [6.366, 4.7, 14.249], [7.327, 0.537, 14.139], [9.41, 2.625, 15.48], [10.051, 1.014, 12.002], [6.041, 6.167, 15.156], [5.702, 6.875, 16.725], [10.233, 6.962, 20.046], [9.89, 8.804, 17.882], [1.963, 10.204, 12.579], [5.026, 5.947, 11.944]]}, "structure_after_r2SCAN": {"cell_angstrom": [10.5, 10.5, 29.0], "elements": "O O Si O Si O Si O O O O Si O Si O O Si O O O O O O Si O O O O Si O O O Si Si Si O O Si O O Si O Si O O Si Si O O Si O Si Si O Si Si O O O O O O O O O O O Si O O Si Si O O Hf Hf O O O Hf Hf O O O O Hf Hf O Hf O Hf Hf O O O O O O O Hf Hf O O O O O O O O O Hf Hf O O O Hf Hf O O Hf O Hf O O O O Hf O Hf Hf O Hf Hf O O O O O Hf O Hf O O O O O Ba O Ba O O Al Al Al Ba O O Al O O Ba O", "tags": "000011001110110101010000001100001000010110110011101011110100011001001010111221221112122122212111212211112111122112121222212221112221122212121221111111111111111111", "positions_angstrom": [[2.664, 7.051, 7.583], [5.564, 3.476, 8.054], [6.219, 0.589, 7.084], [2.446, 10.055, 8.994], [4.389, 4.462, 11.987], [5.875, 0.574, 10.463], [6.163, 3.412, 6.553], [1.375, 8.033, 5.55], [0.285, 10.338, 10.002], [6.67, 6.633, 10.066], [4.599, 8.696, 14.594], [8.824, 4.387, 7.372], [5.183, 3.836, 13.257], [4.591, 10.281, 14.378], [7.292, 1.156, 8.196], [9.754, 3.42, 12.066], [5.41, 6.345, 6.06], [4.005, 7.147, 9.886], [6.736, 7.254, 5.751], [3.198, 0.444, 14.712], [0.376, 8.959, 7.801], [8.032, 5.595, 8.051], [9.531, 3.603, 8.612], [0.558, 3.048, 8.634], [3.46, 4.846, 8.632], [6.916, 9.828, 6.349], [5.935, 0.498, 14.96], [4.681, 10.597, 12.719], [0.179, 8.973, 6.203], [4.008, 6.889, 5.366], [3.392, 2.081, 8.654], [5.607, 4.732, 5.736], [0.455, 2.399, 11.733], [7.649, 8.38, 6.542], [3.836, 6.4, 8.51], [9.908, 4.815, 6.231], [5.872, 1.86, 6.087], [9.589, 10.25, 11.064], [5.21, 6.528, 7.659], [1.166, 7.958, 10.149], [8.136, 3.138, 12.112], [7.77, 8.082, 8.152], [5.331, 7.079, 10.829], [9.269, 6.928, 9.925], [9.162, 8.438, 5.904], [3.307, 0.58, 8.032], [7.915, 6.8, 9.09], [8.29, 10.46, 10.193], [7.591, 4.542, 12.639], [0.934, 4.253, 6.125], [0.205, 6.327, 12.023], [4.21, 3.451, 8.918], [7.267, 1.162, 9.842], [7.212, 9.931, 12.582], [1.092, 9.252, 9.173], [5.855, 10.05, 11.739], [0.987, 2.714, 5.504], [4.518, 3.621, 10.558], [1.383, 4.032, 7.655], [1.86, 5.415, 5.492], [4.829, 0.07, 7.78], [0.942, 2.756, 10.185], [7.666, 2.532, 10.626], [2.594, 0.757, 6.577], [7.766, 3.491, 6.572], [7.834, 1.993, 13.232], [0.278, 0.039, 5.696], [2.464, 6.873, 5.963], [5.423, 8.576, 11.322], [0.528, 1.597, 7.885], [10.342, 7.441, 10.986], [1.073, 1.298, 6.356], [1.605, 2.222, 12.79], [5.281, 3.12, 19.534], [9.344, 5.063, 19.126], [2.77, 8.426, 22.824], [1.3, 8.429, 21.431], [2.755, 4.253, 18.421], [9.271, 8.437, 21.224], [2.772, 1.424, 22.824], [9.047, 8.22, 19.101], [10.394, 10.187, 19.566], [4.977, 10.11, 17.428], [1.624, 10.177, 23.245], [9.761, 8.785, 11.78], [2.771, 4.922, 22.822], [10.688, 3.175, 21.709], [4.993, 2.289, 17.154], [8.025, 4.927, 22.808], [4.069, 6.675, 23.194], [5.434, 6.676, 21.719], [6.923, 10.11, 16.868], [4.068, 10.175, 23.199], [10.529, 3.088, 19.592], [7.004, 8.114, 16.761], [2.143, 7.692, 13.618], [9.271, 1.426, 21.226], [10.448, 1.302, 17.532], [1.303, 4.925, 21.426], [5.432, 10.176, 21.721], [4.441, 4.903, 19.092], [2.47, 1.236, 18.324], [5.196, 10.196, 19.721], [8.088, 6.507, 18.678], [4.017, 8.43, 21.238], [2.492, 8.924, 18.78], [10.535, 5.336, 14.668], [5.744, 5.121, 17.5], [7.716, 1.482, 17.297], [6.546, 8.427, 21.425], [5.435, 3.175, 21.718], [4.391, 1.289, 18.796], [1.401, 3.255, 16.087], [6.549, 1.424, 21.432], [2.417, 5.846, 15.475], [10.69, 6.676, 21.707], [4.352, 8.544, 18.882], [9.322, 6.679, 23.177], [6.878, 10.174, 23.243], [8.024, 8.428, 22.81], [9.274, 4.928, 21.224], [1.538, 5.863, 13.398], [1.624, 3.176, 23.245], [9.32, 10.179, 23.187], [4.02, 1.423, 21.238], [1.721, 9.102, 16.093], [1.069, 9.9, 17.832], [4.345, 7.37, 17.054], [8.026, 1.425, 22.814], [10.686, 10.179, 21.711], [4.069, 3.172, 23.194], [6.696, 3.278, 17.319], [9.012, 1.31, 18.985], [6.549, 4.927, 21.424], [6.879, 3.18, 23.24], [1.627, 6.674, 23.24], [5.04, 6.752, 19.602], [9.319, 3.178, 23.18], [3.034, 7.84, 15.515], [4.02, 4.922, 21.238], [1.322, 2.907, 18.083], [1.302, 1.427, 21.429], [6.88, 6.678, 23.238], [7.922, 9.991, 18.734], [8.369, 10.266, 15.21], [7.213, 3.639, 15.457], [3.606, 2.854, 14.983], [8.113, 3.4, 18.801], [8.949, 7.647, 15.108], [10.528, 4.795, 17.515], [2.857, 4.703, 12.466], [0.996, 4.981, 16.088], [6.602, 4.634, 14.092], [7.406, 0.467, 13.95], [9.625, 2.386, 15.192], [10.082, 0.939, 12.027], [6.409, 6.149, 14.947], [5.951, 6.68, 16.561], [10.447, 6.729, 19.65], [10.055, 8.581, 17.452], [2.047, 10.115, 12.58], [5.041, 5.963, 11.918]]}, "run_times": ["melt and quench of 2 cells with the learned potential PET-MAD, 64 runs (162 atoms): 2,515 to 5,271 s each on 4 vCPUs (AMD EPYC, Intel Xeon).", "r²SCAN relaxation, 128 runs (162 atoms): 84 to 915 s each on 16 vCPUs (AMD EPYC, Intel Xeon).", "HSE06 single point, 4 runs (162 atoms): 379 to 1,149 s each on 16 vCPUs (AMD EPYC, Intel Xeon)."]}